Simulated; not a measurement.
{"formula": "VGaAsO", "space_group": "P4/nmm", "property": "magnetic ground state among collinear orders", "method": {"name": "r²SCAN", "program": "dft", "known_error": "On metals of V to Ni other than oxides and halides in our tests, it told rightly whether a magnet has a net moment or is an antiferromagnet in 82 of 96, made strong magnets' net moments 14% too large on average, and gave moments to 13 of 22 that have no magnetic order. Its competing phases and elements may have used any of our builds. Put on one zero, their energies agreed within 0.13 meV per atom in nine of ten, but about one magnetic run in fifty ended in another state."}, "notes": ["The moments are spins alone, and a site's is that within a sphere whose radius is about 0.4 of its atom's shortest bond.", "Plain r²SCAN's moments in the antiferromagnetic metals that we tested were about right where the measured ones are large, but 1 to 2 μB too high where those are about 2 μB or less. Plain r²SCAN also gives moments, small or large, to many metals that have no magnetic order."], "caution": "Some of these results are doubtful; see the notes after them.", "structure": {"origin_choice": 2, "cell": {"a": 4.105, "c": 8.451}, "sites": [["V", "2c", 0.25, 0.25, 0.5255], ["Ga", "2a", 0.75, 0.25, 0], ["As", "2c", 0.25, 0.25, 0.8294], ["O", "2b", 0.75, 0.25, 0.5]], "relaxed_in": "r²SCAN", "starting_structure": "a calculated one from the Open Quantum Materials Database"}, "values": {"magnetic_order": "antiferromagnetic", "kind_of_order_is_decided_in_this_method": true, "net_moment_μB_per_formula_unit": 0.0, "site_moments_μB": {"V": [1.82, -1.82]}, "list_of_orders": [{"order": "spins opposed in all of the V–V pairs at 2.98 Å, none at 4.09 Å and none at 8.51 Å", "energy_meV_per_magnetic_atom": -47}, {"order": "spins opposed in all of the V–V pairs at 2.98 Å, none at 4.09 Å and all at 8.51 Å", "energy_meV_per_magnetic_atom": -45}, {"order": "the ground state's order (spins opposed in half of the V–V pairs at 2.98 Å, all at 4.09 Å and half at 8.51 Å)", "energy_meV_per_magnetic_atom": -25}, {"order": "spins opposed in 1/4 of the V–V pairs at 2.98 Å, half at 4.09 Å and 1/4 at 8.51 Å", "energy_meV_per_magnetic_atom": -12.4}, {"order": "parallel spins", "energy_meV_per_magnetic_atom": 0}]}, "ground_state": {"method": "r²SCAN", "program": "dft", "energy_above_hull_meV_per_atom": 341}, "notes_on_the_results": {"notes": ["By their coarse meshes of k-points, the list's energies can be several meV off.", "The crystal's relaxation moved far from the starting structure.", "Spins are opposed in half of the V–V pairs at 2.93 Å and in all at 4.11 Å. The spins form alternating (110) layers, 2.9 Å apart. The pairs that O bridges at over 140° are V–O–V at 4.11 Å (168°), all opposed.", "This is the lowest state found from eight collinear starts. The list's distances and energies, per V, are from rougher runs with fewer k-points, on the structure relaxed from parallel spins. With the two compared states relaxed and with the full k-points, this state lies 58 meV per V below parallel spins. The order that is lowest in the list ends 1.8 meV per V above this one. The list leaves out further states, from −9.6 up.", "In its magnetic order, a distortion strains the crystal by up to 0.4%, which is averaged out in the structure that is given."]}}